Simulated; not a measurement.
{"formula": "BaAu2O4", "space_group": "I4_1/a", "property": "point defect", "of": {"defect": "Cl on O's site"}, "method": {"name": "DD-RSH-CAM supercell at one k-point, with the atoms held where r²SCAN left them after a search in PBEsol, and corrected for its size", "program": "VASP 6.6.1, with our DFT code for the band gap and the permittivities, and pydefect 0.10.1 for the correction", "known_error": "Seventeen donors' levels were 0.19 eV from measured ones on average, but the six deeper than 0.1 eV were 0.4 off and the worst 1.7."}, "notes": ["Charges from +1 to −1 were calculated, in a supercell of 70 atoms whose images lie 10.3 Å apart. There, at one mean-value k-point, away from Γ, VASP relaxed twelve defect structures with PBEsol, and then, with r²SCAN, the best at each charge that the defect held. A relaxation stops, often at its first step in the second functional, once it is predicted to gain under 4 meV more in the first or 8 meV in the second, and that gain is counted. One that runs out of steps may have up to 50 meV left. The size correction (after Kumagai and Oba) uses a static permittivity of 9.5 to 11.4 by axis.", "Each charge's spin was chosen at a k-point that splits degenerate levels, and in PBEsol unless another came close there, so a higher one may be the true one. Only the nearest neighbours are listed, so longer bonds may be left out.", "The remaining notes are on the crystal's structure and ground state.", "In our tests on compounds of Rh, Ir, Pd, Pt or Au with oxygen or a halogen, the gap in r²SCAN was typically 30 to 50% narrower than HSE06's, which may itself be too wide."], "caution": "Some of these results are doubtful; see the notes after them.", "structure": {"origin_choice": 2, "cell": {"a": 6.472, "c": 10.27}, "sites": [["Ba", "4a", 0, 0.25, 0.125], ["Au", "8d", 0, 0, 0.5], ["O", "16f", 0.1491, 0.0153, 0.3291]], "relaxed_in": "r²SCAN", "starting_structure": "a measured one from the Crystallography Open Database"}, "values": {"host_band_gap_eV": 4.07, "stable_charges": null, "transition_levels": [{"charges": "+1/-1", "above_valence_band_eV": null, "below_conduction_band_eV": null}]}, "ground_state": {"method": "r²SCAN", "program": "our DFT code", "energy_above_hull_meV_per_atom": 0, "magnetic_order": "none"}, "notes_on_the_results": {"notes": ["VASP then ran DD-RSH-CAM on three of the defect's structures and on the perfect cell, with the atoms held. Those are the states that were stable in r²SCAN or might become so, and the hybrid hasn't tested any other charge. The valence-band top is the perfect cell's highest level, moved by r²SCAN's step from its k-point to the true top, and the gap of 4.1 eV is DD-RSH-CAM's by our DFT code. These values leave out spin–orbit coupling, which narrows the ground state's gap by 0.09 eV. DD-RSH-CAM's share of exact exchange falls from 100% at short range to 17% at long range, which is the inverse of the crystal's electronic permittivity, and is half way between at 0.4 Å. Where a band edge is made of d levels whose shell isn't full, DD-RSH-CAM's gap can be far too wide: by 1 to 3 eV in the monoxides from MnO to NiO (Liu et al., 2020, J. Phys.: Condens. Matter 32, 015502). In our tests it is 0.7 eV too wide in TiO₂, whose shell is empty, and in LiCoO₂, whose cobalt has no moment, it is 6.5 eV where HSE06 gives 4.2.", "The study in r²SCAN has these doubts. At a charge of −1, but for the move of the conduction-band bottom to HSE06's, electrons are bound hardly more deeply than in the perfect crystal, if at all, and may lie on the host. So that charge isn't counted. Whether a charge more negative than 0 is stable isn't known, since that turns on an energy that this method can't give. The hybrid ran only on its structures, so a level beside a charge of −1 isn't settled here either.", "As the Fermi level rises through the gap, the defect's charge seems to go from +1 to −1. (+1/−1) isn't settled, and came out 2.95 eV above the valence-band top and 1.12 eV below the conduction-band bottom. It takes more than one electron at once, but there the charge 0 lies 0.02 eV higher, so near that a negative U isn't shown.", "Counting from the valence-band top, the study from r²SCAN's energies, in HSE06's gap of 3.1 eV, has (+1/0) at 2.15 eV; (0/−1) at 2.60 eV. That puts (+1/0) 0.95 eV and (0/−1) 0.50 eV below HSE06's conduction-band bottom. Not all of that study's levels are settled.", "At a charge of +1, it has 2 Au at 2.26 Å and 2 Ba at 2.96 to 3.03 Å, where O had 2 Au at 2.01 Å and 2 Ba at 2.77 Å. At a charge of −1, with two unpaired electrons and 56% of the atoms' spin on two Au and one O, it has 2 Au at 2.31 to 2.41 Å and 2 Ba at 2.86 to 2.96 Å, where O had 2 Au at 2.01 Å and 2 Ba at 2.77 Å.", "At a charge of 0, DD-RSH-CAM leaves a force of 0.9 eV/Å, net of any in the perfect cell, on an atom of a localised state that misses being stable by 0.02 eV, so that state might gain up to some tenths of an eV by relaxing.", "In r²SCAN another spin lay about as low at a charge of −1. The hybrid wasn't run with that spin, so such a charge may be more stable than it seems here."]}, "run_times": {"this_property": ["Our DFT code, r²SCAN DFPT permittivity and Born charges with their ground state (14 atoms, 75 k-points, further k-points of its own for the field's response): 25 s on 4 vCPUs (Intel Xeon 6975P-C).", "Our DFT code, RPA@r²SCAN dielectric matrix at one q-point with its ground state (14 atoms, 4 k-points, 897 empty bands, 150 eV screening cutoff): 21 s on 16 vCPUs (Intel Xeon).", "Our DFT code, DD-RSH-CAM single point (14 atoms, 4×4×4 k-mesh): 48 s on 16 vCPUs (Intel Xeon).", "Our DFT code, DD-RSH-CAM's screened stand-in single point with band energies, 2 runs (14 atoms, 4×4×4 k-mesh): 68 s (bands at 1 k-point) and 1.8 min (bands at 2 k-points) on 16 vCPUs (Intel Xeon).", "Our DFT code, r²SCAN single point (14 atoms, 4×4×4 k-mesh): 10 s on 4 vCPUs (AMD EPYC).", "Our DFT code, HSE06 single point with band energies (14 atoms, 4×4×4 k-mesh, bands at 2 k-points): 59 s on 16 vCPUs (AMD EPYC).", "Our DFT code, r²SCAN single point with band energies (14 atoms, 5×5×5 k-mesh, bands at 4 k-points): 13 s on 4 vCPUs (AMD EPYC).", "Our DFT code, r²SCAN DFPT Γ-point phonons, permittivity and Born charges with their ground state (14 atoms, 75 k-points, further k-points of its own for the field's response): 1.7 min on 4 vCPUs (Intel Xeon Platinum 8375C).", "pydefect, finite-size charge corrections, 14 runs: 2 to 3 s each on 4 vCPUs (AMD EPYC), summing to 33 s.", "Its runs, timed or not, include those on the perfect crystal, and the semilocal search for the defect's structures."]}}